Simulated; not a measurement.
{"formula": "SrZn2As2", "space_group": "I4/mmm", "property": "spin–orbit splittings at the band edges", "method": {"name": "r²SCAN with spin–orbit coupling", "program": "dft", "known_error": "In our tests on 11 semiconductors with no atom heavier than tellurium, r²SCAN's split-off energies were typically 5% under the measured ones (in Carrier and Wei, arXiv:cond-mat/0403409), while its gaps are usually too narrow, and its spin splittings have had only one test against measurement (Sakano et al., arXiv:1205.3005)."}, "notes": ["The bands, and so the gap, were made self-consistent with spin–orbit coupling, with no atom moved.", "The crystal has an inversion, which with time reversal keeps every level twofold, so no band's spins are split.", "Coordinates of k are in the reciprocal axes of the conventional cell."], "caution": "Some of these results are doubtful; see the notes after them.", "values": {"r²SCAN_gap_without_the_coupling_eV": 0.42, "r²SCAN_gap_with_the_coupling_eV": 0.38, "valence_top_at": "Γ", "conduction_bottom_at": "zone-boundary point k = (0, 0, 1)", "valence_spin_splitting_meV": 0, "valence_spin_splitting_coefficient_α_eV_Å": 0, "conduction_spin_splitting_meV": 0, "conduction_spin_splitting_coefficient_α_eV_Å": 0}, "structure": {"cell": {"a": 4.029, "c": 13.391}, "sites": [["Sr", "2a", 0, 0, 0], ["Zn", "4d", 0, 0.5, 0.25], ["As", "4e", 0, 0, 0.3671]], "relaxed_in": "r²SCAN", "starting_structure": "a calculated one from the Open Quantum Materials Database"}, "ground_state": {"method": "r²SCAN", "program": "dft", "energy_above_hull_meV_per_atom": 78, "magnetic_order": "none"}, "notes_on_the_results": {"notes": ["Without the coupling, the valence edge at Γ has three levels within 392 meV. With it, the second pair of levels there lies 334 meV lower than the first, and the third 559 meV lower. The closest fit to one threefold level has a split-off energy of 286 meV. That doesn't count as a value, since levels so far apart may be unrelated, and fit by chance.", "Without the coupling, the conduction edge isn't a threefold level that lies clear of the other bands, so it gets no split-off energy.", "The remaining notes are on the crystal's structure and ground state.", "The crystal lies 78 meV per atom above another structure of this formula, one from the Materials Project in space group P-3m1.", "In r²SCAN, a gap as narrow as this crystal's is often half the real one, or less."]}, "run_times": {"this_property": ["r²SCAN+SOC single point with band energies (5 atoms, 147 k-points, with a search for the band edges over many further k-points): 8 s on 16 vCPUs (AMD EPYC)."]}}